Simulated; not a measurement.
{"formula": "PrCm5N6", "space_group": "C2/m", "property": "relaxed structure and formation energy", "method": {"name": "r²SCAN", "program": "our DFT code", "known_error": "On compounds of Pa to Cm in our tests, with or without rVV10, it missed over 50 measured formation enthalpies by 0.07 to 0.08 eV per atom and 147 volumes by 2.2% on average."}, "notes": ["DFT took every step of the relaxation. No distortion of lower symmetry was looked for, except any that an order of spins or orbitals brings, so the crystal may be unstable against one.", "The values with spin–orbit coupling rest on a further run, with no atom moved and the spins started along c. All the others leave it out. The coupling's change in the states at the Fermi level is from a coarse mesh of k-points, which in our tests left it up to 0.06 per eV per atom off.", "The hull is built from a list of measured and predicted phases of these elements, in the same method. Most of those were relaxed by a learned potential and then loosely by DFT, which in a few left the potential's cell as it was.", "The density takes Cm's mass number as 247.", "The states at the Fermi level are averaged over about 0.1 eV.", "A label such as Cm1 counts that element's sites, in the structure's order.", "Our list of phases has no other structure of this formula, so none was compared.", "Nearly all the compounds of Cm from which the hull is built are copies of like elements' compounds, so a missing competing phase is likelier than usual.", "Pr is calculated as trivalent, with its 4f electrons held in the core, so their moment and levels are left out. Its PAW file is pslibrary's, regenerated with an added f projector that was set by agreement with VASP.", "Holding 4f in the core leaves false steps in formation energy from one lanthanide to the next. The energy above the hull mostly cancels these steps. A frozen 4f shell overstates the lanthanides' contraction.", "Curium has no stable isotope, so this crystal is radioactive.", "The formation energy isn't corrected for spin–orbit coupling.", "Its values with spin–orbit coupling are our DFT code's without it, plus the changes that VASP finds in r²SCAN, since our DFT code can't add it with our PAW files that hold 4f electrons in the core.", "r²SCAN can choose the wrong magnetic order in a metal."], "values": {"formation_energy_eV_per_atom": -1.554, "energy_above_hull_meV_per_atom": 7, "band_gap_eV": 0.0, "states_at_fermi_level_per_eV_per_atom": 0.1, "unenhanced_sommerfeld_coefficient_mJ_per_K2_per_mol_of_atoms": 0.23, "density_g_per_cm3": 12.43, "volume_Å3_per_atom": 16.25, "magnetic_order_without_4f_moments": "ferromagnetic", "kind_of_order_is_decided_in_this_method": true, "net_moment_without_4f_moments_μB_per_formula_unit": 34.94, "band_gap_with_spin_orbit_eV": 0.0, "states_at_fermi_level_with_spin_orbit_per_eV_per_atom": 0.1, "dimensions_of_bonding": 3, "is_polar": false, "nearest_neighbours_Å": {"Cm–N": 2.48, "Pr–N": 2.57}, "neighbours": {"Pr": "6 N (2 at 2.57 and 4 at 2.58 Å) and 12 Cm (8 at 3.58 and 4 at 3.59 Å) [PrN₆ octahedron]", "Cm1": "6 N (2 at 2.49 and 4 at 2.54 Å), 10 Cm (2 at 3.57, 4 at 3.58 and 4 at 3.59 Å) and 2 Pr at 3.58 Å [CmN₆ octahedron]", "Cm2": "6 N (2 at 2.52 and 4 at 2.53 Å), 9 Cm at 3.58 Å and 3 Pr at 3.58 Å [CmN₆ octahedron]", "Cm3": "6 N (2 at 2.48, 2 at 2.54 and 2 at 2.55 Å), 10 Cm at 3.57 to 3.60 Å and 2 Pr at 3.59 Å [CmN₆ octahedron]", "N1": "5 Cm (1 at 2.49, 2 at 2.52 and 2 at 2.55 Å) and 1 Pr at 2.57 Å", "N2": "5 Cm (1 at 2.48, 2 at 2.53 and 2 at 2.54 Å) and 1 Pr at 2.58 Å"}, "lowest_mixture_of_other_formulas": [{"formula": "CmN", "space_group": "Fm-3m", "share_of_atoms": 0.833, "formation_energy_eV_per_atom": -1.573, "structure_is_by_analogy": true}, {"formula": "PrN", "space_group": "Fm-3m", "share_of_atoms": 0.167, "formation_energy_eV_per_atom": -1.501, "structure_is_from": "the Materials Project"}], "energy_above_that_mixture_meV_per_atom": 7}, "structure": {"cell": {"a": 6.205, "b": 10.747, "c": 6.205, "beta": 109.47}, "sites": [["Pr", "2a", 0, 0, 0], ["Cm", "2d", 0, 0.5, 0.5], ["Cm", "4g", 0, 0.3335, 0], ["Cm", "4h", 0, 0.1674, 0.5], ["N", "4i", 0.2559, 0, 0.7477], ["N", "8j", 0.2456, 0.3302, 0.7466]], "relaxed_in": "r²SCAN", "before_relaxation": {"source": "a guess, made by putting other elements into another crystal's structure, with its cell estimated from like compounds, by learned potentials and a fit to DFT's volumes", "space_group": "C2/m", "cell": {"a": 6.166, "b": 10.682, "c": 6.167, "beta": 109.46}, "sites": [["Pr", "2a", 0, 0, 0], ["Cm", "2d", 0, 0.5, 0.5], ["Cm", "4g", 0, 0.3334, 0], ["Cm", "4h", 0, 0.1669, 0.5], ["N", "4i", 0.2515, 0, 0.7495], ["N", "8j", 0.249, 0.3326, 0.7491]]}}, "notes_on_the_results": {"notes": ["Through its 6 N, Pr shares edges with 12 Cm, and corners with 6 Cm. Through their 6 N, Cm1 and Cm3 each share edges with 2 Pr and 10 Cm, and corners with 2 Pr and 4 Cm (Cm–N–Cm 178°). Through its 6 N, Cm2 shares edges with 3 Pr and 9 Cm, and corners with 6 Cm (Cm–N–Cm 178°).", "The formation energy is relative to double hcp Pr, antiferromagnetic distorted double hcp Cm and N₂ molecules.", "The relaxed crystal is itself among the listed phases, one built by analogy with a form of PrNd₅N₆.", "It has no gap, as the valence and conduction bands overlap, by at least 0.66 eV.", "In VASP's r²SCAN it has no gap with spin–orbit coupling, as the valence and conduction bands, of both spins together, overlap by at least 0.65 eV. Without it there is none, as they overlap by at least 0.66 eV. The two overlaps come from different k-points, so a change in them needn't all be the coupling's."]}, "run_times": {"relaxation_and_ground_state": ["Our DFT code, r²SCAN single point (12 atoms, 60 k-points, spin-polarised): 57 s on 4 vCPUs (Intel Xeon).", "Our DFT code, r²SCAN single point, 33 runs (spin-polarised): from 20 s (12 atoms, 192 k-points, light settings) to 14 min (48 atoms, 128 k-points) on 16 vCPUs (Intel Xeon), summing to 66 min.", "Our DFT code, r²SCAN relaxation, 3 runs (spin-polarised, 6 steps): from 3.7 min (12 atoms, 6×6×6 k-mesh) to 16 min (48 atoms, 54 k-points) on 16 vCPUs (Intel Xeon), summing to 27 min.", "Our DFT code, r²SCAN single point with band energies, 4 runs (12 atoms, 8×8×8 k-mesh, spin-polarised): from 67 s (bands at 27 k-points) to 2.0 min (bands at 306 k-points) on 16 vCPUs (Intel Xeon), summing to 6.4 min."]}}